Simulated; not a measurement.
{"formula": "Ba2Cu4Sb3As", "space_group": "P-4m2", "property": "Mössbauer parameters", "of": {"nucleus": "121Sb"}, "method": {"name": "r²SCAN", "program": "dft", "known_error": "In our tests its isomer shifts missed 16 measured ones by 0.5 mm/s on average, and its quadrupole couplings missed 83 measured ones of various elements, three of them Sb's, by 10% in the median."}, "notes": ["The parameters are for atoms at rest. Velocities are for the γ ray of 37.13 keV. The coupling is eQVzz, for the ground level's tabulated quadrupole moment Q of −543 mb (Stone, IAEA, INDC(NDS)-0833, 2021). A site's number counts its element's sites in the structure's order.", "The isomer shift is against InSb, from the density at the nucleus by a straight line that is fitted to the measured shifts of 16 sites. In our tests that line put InSb itself at +0.47 mm/s, and not at zero. How well it ranks similar crystals hasn't been tested.", "Spin–orbit coupling is left out, which can move the gradients at and beside Sb. In our tests it moved some heavy elements' by next to nothing, and Bi's in Bi₂Se₃ by over half."], "caution": "Some of these results are doubtful; see the notes after them.", "values": {"sites": {"Sb1": {"isomer_shift_mm_per_s": -0.64, "quadrupole_coupling_mm_per_s": 12.89, "Vzz_1e21_V_per_m2": -29.4, "asymmetry": 0, "Vzz_axis": "along c"}, "Sb2": {"isomer_shift_mm_per_s": 1.35, "quadrupole_coupling_mm_per_s": -1.79, "Vzz_1e21_V_per_m2": 4.07, "asymmetry": 0.27, "Vzz_axis": "along c (towards a neighbouring Cu)"}}, "mean_isomer_shift_mm_per_s": 0.69}, "structure": {"cell": {"a": 4.644, "c": 10.549}, "sites": [["Ba", "2g", 0, 0.5, 0.2486], ["Cu", "1a", 0, 0, 0], ["Cu", "1b", 0.5, 0.5, 0], ["Cu", "2g", 0, 0.5, 0.6165], ["Sb", "1c", 0.5, 0.5, 0.5], ["Sb", "2g", 0, 0.5, 0.8715], ["As", "1d", 0, 0, 0.5]], "relaxed_in": "r²SCAN", "starting_structure": "a calculated one from the Alexandria database"}, "ground_state": {"method": "r²SCAN", "program": "dft", "energy_above_hull_meV_per_atom": 16, "magnetic_order": "none"}, "notes_on_the_results": {"notes": ["At Sb2, a coarser mesh of k-points changes the quadrupole coupling by 0.13 mm/s.", "By Löwdin's projections, Sb1's valence shell holds 1.65 s and 3.58 p electrons, of which the p orbital along the axis of Vzz holds 1.37 electrons, and the two across it 1.10 each on average; Sb2's valence shell holds 1.58 s and 3.96 p electrons, of which the p orbital along the axis of Vzz holds 1.31 electrons, and the two across it 1.32 each on average. These counts move charge from anions to cations, so they compare only between sites with like neighbours, and to about 0.03 electron. In our tests such counts followed large changes of a gradient, but not always those of about 10%. In a few test crystals an s electron was worth about −19 mm/s of shift, and a p electron +1."]}, "run_times": {"this_property": ["r²SCAN single point with electric field gradients (10 atoms, 1,690 k-points): 42 s on 16 vCPUs (AMD EPYC).", "r²SCAN single point with electric field gradients (10 atoms, 784 k-points): 96 s on 4 vCPUs (AMD EPYC).", "r²SCAN single point (10 atoms, 384 k-points): 58 s on 4 vCPUs (AMD EPYC).", "Together these used 21 vCPU-minutes."]}}